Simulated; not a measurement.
{"material": "amorphous Ta₅₉Y₂₇Hf₇Zr₇ oxide", "family": "amorphous high-κ oxides", "design": {"base": "Ta", "second": "Zr", "second_percent": 7, "third": "Y", "third_percent": 27, "fourth": "Hf", "fourth_percent": 7, "nitrogen": 0}, "nominal_atomic_percent": {"Hf": 2.22, "O": 68.35, "Ta": 18.67, "Y": 8.54, "Zr": 2.22}, "method": "One cell of this glass, which learned potentials quenched from the melt and DFT then relaxed. One cell's values scatter about the glass's. Springs kept the hot anions from pairing. So fast a quench leaves more disorder than a real glass has, and the composition may really crystallise or unmix. VASP then calculated the cells in r²SCAN+rVV10 at one k-point, without spin. A cell counts as relaxed if no force is over 0.15 eV/Å. A learned potential proposes how the ions follow a strain or a field, and directions in which it slides are pinned. That can leave one cell's modulus a fifth too high. The moduli are Voigt's averages, an upper bound. Neighbours are counted within 1.32 times the cation's usual distance to its three nearest anions, and their means are over the cations. The mean bond length averages each kind of bond's median. The formation energy is from the elements' crystals and molecules, whose runs had their own cutoff and k-meshes, with no correction. The electrons' responses are plain r²SCAN's. The spectrum is of independent electrons on a finer mesh, with the empty bands raised by HSE06's shift. Tauc's line is fitted where α is 30,000 to 200,000 per cm, and no gap is given where it ends well below the cells' lowest transitions. The index is at 633 nm, from ε∞ in a finite field, with that spectrum's dispersion.", "check_against_measurements": {"summary": "Against measurements on dense films and bulk glasses of oxides and oxynitrides, this method's mean error, and its root-mean-square error in a change, were: density 1% low and 5% (45 cases); Young's modulus 18% low and 21% (29 cases); index 1% high and 3% (34 cases); dielectric constant κ 3% low and 37% (76 cases); Tauc gap 13% low and 23% (31 cases, and 1 with no value). Over amorphous materials of all sorts, they were 1% high and 2% for 50 bond lengths, and 1% high and 13% for 53 coordination numbers. No formation energy or thermal conductivity was compared.", "properties": {"density": {"bar": "met", "least_change_taken_as_resolved": "12%"}, "Young's modulus": {"bar": "missed, with an error in a change of 21% (23% among films), against a bar of 11% and 64% for predicting no change", "least_change_taken_as_resolved": "26%"}, "refractive index": {"bar": "missed, with an error in a change of 4.1% among films, against a bar of 3.5% and 19% for predicting no change", "least_change_taken_as_resolved": "7%"}, "dielectric constant κ": {"bar": "missed, with an error in a change of 37% (45% among films), against a bar of 15% and 90% for predicting no change", "least_change_taken_as_resolved": "57%"}, "Tauc gap": {"bar": "missed, with an error in a change of 23%, against a bar of 9% and 39% for predicting no change", "least_change_taken_as_resolved": "26%"}, "mean bond length": {"bar": "missed, with an error in a change of 2.7% among films, against a bar of 2% and 22% for predicting no change", "least_change_taken_as_resolved": "4%"}, "mean coordination number": {"bar": "missed, with an error in a change of 13% (15% among films), against a bar of 10% and 69% for predicting no change", "least_change_taken_as_resolved": "17%"}}}, "atoms_in_the_cell": {"Hf": 2, "O": 69, "Ta": 19, "Y": 9, "Zr": 2}, "density_g_per_cm3": 7.464, "youngs_modulus_gpa": 114.532, "mean_coordination": 6.344, "mean_bond_length_angstrom": 2.121, "formation_energy_ev_per_atom": -3.346, "bulk_modulus_gpa": 93.605, "shear_modulus_gpa": 44.184, "failures": [], "structure_from_the_learned_potential": {"cubic_cell_side_angstrom": 11.1, "positions_angstrom": {"Hf": [[1.055, 1.423, 0.565], [8.22, 8.773, 9.271]], "O": [[6.919, 10.499, 5.83], [6.324, 5.42, 5.48], [1.503, 3.932, 4.07], [2.2, 2.979, 1.378], [0.827, 10.873, 1.944], [9.412, 10.12, 1.747], [5.072, 1.171, 7.263], [10.089, 8.347, 3.457], [9.558, 7.126, 9.975], [7.282, 1.966, 6.055], [7.273, 9.553, 3.384], [5.948, 5.238, 11.095], [8.928, 1.986, 4.057], [4.237, 8.344, 4.075], [9.459, 4.443, 3.347], [1.425, 10.665, 7.525], [2.153, 1.221, 4.522], [5.767, 11.041, 0.804], [4.339, 7.027, 7.763], [2.788, 5.058, 9.164], [4.969, 2.18, 2.215], [10.394, 2.024, 1.163], [7.603, 4.793, 8.968], [4.796, 11.005, 4.015], [3.409, 9.079, 1.37], [8.92, 0.873, 7.511], [3.516, 5.078, 1.484], [1.449, 5.689, 0.099], [6.922, 10.139, 8.467], [1.449, 8.515, 2.901], [10.792, 4.9, 9.22], [8.506, 6.498, 4.308], [8.972, 3.919, 6.06], [1.552, 2.893, 10.165], [5.31, 4.002, 7.933], [4.271, 0.358, 9.862], [2.896, 9.246, 9.166], [1.475, 9.925, 4.989], [0.367, 5.19, 6.625], [3.62, 5.586, 4.316], [8.001, 9.738, 10.942], [7.636, 1.001, 2.113], [7.632, 3.173, 0.341], [2.807, 4.242, 6.555], [1.121, 7.527, 8.643], [3.762, 7.201, 10.629], [3.014, 0.641, 1.107], [4.186, 9.84, 6.673], [4.502, 3.094, 10.622], [0.595, 8.94, 11.06], [6.817, 1.926, 9.159], [0.917, 0.221, 10.046], [6.728, 7.476, 9.951], [5.793, 6.381, 2.615], [6.247, 7.904, 5.48], [2.666, 1.834, 7.406], [10.425, 8.189, 6.041], [0.082, 2.274, 6.566], [4.742, 2.884, 5.018], [1.995, 7.224, 5.657], [10.156, 9.338, 8.679], [6.119, 8.573, 1.181], [8.302, 6.789, 1.573], [9.837, 4.82, 1.041], [0.36, 6.263, 3.952], [10.387, 0.272, 5.324], [8.185, 7.524, 7.481], [10.938, 7.12, 1.403], [7.045, 3.635, 3.415]], "Ta": [[0.698, 8.217, 4.767], [4.602, 1.385, 0.56], [7.94, 4.651, 4.689], [9.838, 6.254, 2.789], [9.316, 1.91, 5.885], [7.036, 0.754, 7.7], [1.055, 0.636, 5.867], [0.81, 9.616, 9.248], [6.582, 3.699, 10.007], [2.79, 4.181, 11.054], [7.464, 10.24, 1.633], [4.275, 2.943, 6.806], [2.971, 6.976, 8.963], [11.008, 9.238, 1.748], [5.309, 9.663, 5.239], [1.688, 5.274, 5.285], [6.658, 6.83, 0.744], [5.166, 6.679, 4.289], [10.633, 5.839, 10.826]], "Y": [[6.417, 1.528, 4.004], [2.56, 7.128, 1.494], [8.394, 8.678, 5.159], [10.283, 6.722, 7.768], [1.147, 3.594, 8.071], [4.612, 9.356, 10.794], [6.399, 6.214, 7.75], [3.428, 3.518, 3.196], [2.801, 10.392, 3.042]], "Zr": [[8.82, 2.78, 1.99], [3.448, 11.096, 8.097]]}}, "structure_relaxed_by_dft": {"cubic_cell_side_angstrom": 10.938, "positions_angstrom": {"Hf": [[1.111, 1.363, 0.321], [8.259, 8.577, 9.296]], "O": [[6.7, 10.23, 6.123], [6.203, 5.249, 5.408], [1.391, 3.815, 4.08], [1.709, 3.162, 1.215], [0.858, 10.687, 1.581], [9.391, 10.373, 2.387], [4.888, 1.142, 7.411], [9.779, 8.146, 3.359], [9.416, 6.886, 9.673], [7.021, 1.935, 6.153], [7.061, 9.673, 3.531], [5.782, 5.207, 10.591], [8.567, 2.295, 4.235], [4.13, 8.153, 4.081], [9.375, 4.324, 3.282], [1.307, 10.379, 7.194], [2.018, 1.242, 4.239], [6.012, 10.906, 0.674], [4.147, 6.919, 7.629], [2.754, 4.998, 9.063], [5.039, 2.138, 2.186], [10.187, 1.889, 0.77], [7.685, 4.814, 8.607], [4.624, 10.872, 4.072], [3.633, 9.056, 1.358], [8.7, 0.968, 7.683], [3.556, 4.78, 1.534], [1.617, 5.901, 0.145], [6.814, 9.996, 8.849], [1.302, 8.376, 2.624], [10.704, 4.638, 9.165], [8.284, 6.313, 4.226], [8.852, 3.989, 6.225], [1.949, 2.65, 9.807], [5.328, 3.929, 7.856], [4.146, 0.293, 9.868], [2.901, 9.006, 9.028], [1.205, 9.85, 4.692], [0.449, 5.118, 6.549], [3.56, 5.47, 4.202], [8.754, 9.253, 0.329], [7.619, 1.142, 2.077], [7.654, 3.358, 0.219], [2.889, 4.22, 6.472], [1.032, 7.346, 8.554], [3.955, 7.088, 10.584], [3.038, 0.997, 1.256], [3.944, 9.755, 6.653], [4.524, 3.067, 10.495], [0.413, 8.915, 10.711], [6.584, 1.82, 9.268], [1.341, 0.152, 9.581], [6.569, 7.48, 9.8], [5.365, 6.443, 2.375], [6.091, 7.73, 5.489], [2.555, 1.739, 6.994], [10.225, 7.836, 5.941], [0.051, 2.256, 6.538], [4.621, 2.755, 4.876], [1.979, 7.188, 5.426], [9.869, 9.458, 8.44], [6.414, 8.531, 1.16], [7.988, 6.244, 1.516], [10.003, 4.724, 1.051], [0.385, 6.138, 3.768], [10.033, 0.369, 5.319], [8.004, 7.523, 7.421], [10.438, 7.156, 1.224], [6.8, 3.706, 3.244]], "Ta": [[0.57, 8.064, 4.589], [4.752, 1.391, 0.498], [7.859, 4.403, 4.579], [9.65, 6.157, 2.709], [9.088, 1.952, 6.046], [6.828, 0.647, 7.784], [0.981, 0.662, 5.688], [0.716, 9.318, 8.92], [6.579, 3.739, 9.664], [2.803, 4.14, 10.875], [7.567, 10.138, 1.77], [4.279, 2.866, 6.666], [2.924, 6.953, 8.974], [10.602, 9.177, 1.575], [5.096, 9.514, 5.266], [1.726, 5.215, 5.181], [6.423, 6.671, 0.709], [5.119, 6.484, 4.227], [10.665, 5.808, 10.649]], "Y": [[6.33, 1.53, 3.911], [2.955, 7.058, 1.712], [8.23, 8.544, 5.262], [9.65, 5.947, 7.578], [1.26, 3.516, 7.932], [4.856, 9.218, 10.523], [6.195, 6.234, 7.577], [3.1, 3.035, 3.04], [2.67, 10.28, 2.868]], "Zr": [[8.802, 2.802, 1.775], [3.153, 0.057, 8.144]]}}, "run_times": ["melt and quench on the learned potential PET-MAD-S 1.6 (with VASP's single points, to correct its pressure), 6 runs (98 to 101 atoms): 5,513 to 7,797 s each on 4 vCPUs (AMD EPYC).", "r²SCAN+rVV10 relaxation in VASP, 6 runs (98 to 101 atoms): 656 to 3,181 s each on 16 vCPUs (AMD EPYC, Intel Xeon).", "r²SCAN response to a field in VASP, 4 runs (98 to 101 atoms): 1,035 to 2,970 s each on 16 vCPUs (AMD EPYC, Intel Xeon).", "r²SCAN+rVV10 force constants in VASP, 4 runs (98 to 101 atoms): 581 to 713 s each on 16 vCPUs (AMD EPYC).", "r²SCAN+rVV10 elastic constants in VASP, 6 runs (98 to 101 atoms): 1,069 to 1,803 s each on 16 vCPUs (AMD EPYC, Intel Xeon).", "HSE06 levels in VASP, 4 runs (98 to 101 atoms): 326 to 364 s each on 16 vCPUs (AMD EPYC).", "r²SCAN optical spectrum in VASP, 4 runs (98 to 101 atoms): 556 to 1,205 s each on 16 vCPUs (AMD EPYC, Intel Xeon)."]}